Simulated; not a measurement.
{"film": "amorphous In–Ga–Zn oxide (In:Ga:Zn = 1:3:6)", "defect": "one added H", "method": "Plane-wave PAW DFT in VASP 6.6.1, with the potentials In_d, Ga_d_GW, Zn, O and H, at 450 eV, in a periodic amorphous cell of about 72 metal atoms, made self-consistent at the one k-point (¼, ¼, ¼). Each run begins with a rough one in PBEsol, which in a charged cell gives a BRMIX warning, as it starts from neutral atoms. Every run is a single point at a structure that r²SCAN relaxed in our DFT code, in a cell that a learned potential had quenched. A defect's structure is a minimum from a search about one site. It needn't be the lowest there, nor its charge the stable one. The cell has one defect for about 100 O, and a uniform background cancels any charge. Its O are matched to the perfect film's by the least movement, which also names any vacant site, and a distance from the defect is from the nearest of that site and its H. The O K edge is the absorption of X-rays by one O's 1s electron, in the dipole approximation, as the mean of three polarisations. The cell is made self-consistent, without spin, with a whole 1s electron or half of one taken from that O and from the cell, in the meta-GGA r²SCAN or LAK. With that density held, the empty levels are found at four special k-points. A line's energy is its level, plus the cost in total energy of the whole hole in the same functional, plus one constant for each method, which puts crystalline ZnO's highest peak at 537.6 eV, the median of seven published spectra, which span 1.1 eV. Lines are Gaussians, 1 eV wide at half height, and there are no vibrations or excitations of a second electron. Everything is for 528 to 548 eV. The edge is where the cross-section first reaches 0.25 Mb, the mean energy is weighted by it, and a peak is a maximum that stands out by 3% of the highest. An initial-state shift is the depth of r²SCAN's 1s level with no hole, less the mean in the perfect cell. For that, the levels of the half of the atoms that lie furthest from the defect are aligned with the perfect cell's. The O is the hydroxyl's, or at a vacancy the one within 4 Å whose level the vacancy changes most, up or down. It's compared with the O at the same site of the perfect film. A film's spectrum would be the mean over all its O. The initial-state shifts aren't corrected for the charged defect's periodic images or background. In, Ga and Zn count as bonded to O within 2.65, 2.35 and 2.5 Å, and to H within 2.45, 2.2 and 2.25, and H to O within 1.3.", "film's_making": "The film is modelled by 8 cubic, periodic and stoichiometric cells of 154 atoms, with no surface and no hydrogen of their own. A learned potential cooled each from a melt, at 10 K/ps from 1,900 to 700 K, at no pressure. r²SCAN relaxed the cells to zero pressure, though a cube keeps a shear stress of about 1 GPa, and aged them: it put a vacancy (neutral, and +2) or a proton at each O, or a hydride beside each metal atom, relaxed, undid that and relaxed again, and kept any form that was over 0.04 eV lower with no O–O or metal–metal bond. A wider search can still find lower ones. A sputtered or ALD film isn't made so, and its structure may differ.", "known_errors": "At three sites in r²SCAN with a whole hole, a 3×3×3 mesh in place of the four k-points changed the cross-section by 1% on average, and moved the edge and peaks by at most 0.1 eV, though a faint peak can come or go. No larger cell was tried, and no second code has repeated a spectrum.", "lab_check": "Six measured peaks of crystalline β-Ga₂O₃, In₂O₃ and Mg(OH)₂ were compared with our nearest ones. On the scale that we had fixed beforehand, from the highest peaks of ZnO and MgO, r²SCAN's with a whole hole were 1.0 eV off on average, or 30% of the peaks' spacing, which misses our bar of 15%. That matched different peaks of MgO, so after seeing the spectra we set the scale here on ZnO alone. On it the miss is 0.5 eV (15%) with a whole hole in either functional, which is no fresh test. Half a hole does as well on the oxides, but gives no separate first peak in the hydroxide. The heights weren't checked, and we found no measured spectrum of a film like these or of a defect.", "series": "O K edges: added H atoms in amorphous In–Ga–Zn oxide (In:Ga:Zn = 1:3:6)", "cell": {"name": "cell 3, site 132", "atoms_with_no_defect": "In7 Ga21 Zn42 O84", "side_Å": 12.53, "film's_density_g/cm³": 5.44}, "charge": "+1", "hydrogen_is": "a hydroxyl", "atoms_within_4_Å_of_the_defect_or_described_below,_by_their_numbers_in_this_cell,_xyz_in_Å": "H 154: 0.00 0.00 0.00; O 94: -0.84 0.48 0.06; O 75: 1.86 -1.20 -0.42; Zn 69: -2.08 -0.51 1.23; Zn 49: 1.88 0.35 -1.63; In 5: -0.88 2.30 -1.05; O 92: 0.27 1.25 -2.59; O 74: 0.54 -2.02 2.02; Ga 26: 2.18 -1.44 1.35; Zn 59: -1.34 -2.35 -1.28; O 144: 2.31 1.90 -0.56; Zn 35: 0.32 -0.21 3.06; O 124: 2.11 0.19 2.26; O 78: -2.55 -2.06 0.16; O 99: -1.63 -0.29 3.05; O 132: -2.03 -1.02 -2.67; O 115: -0.36 3.49 0.60; Zn 37: 2.84 1.79 1.32; Ga 10: -0.99 0.20 -3.51; O 108: 0.12 -3.12 -2.23; O 142: 2.27 -0.92 -3.06", "about_this_form": ["This form is a minimum in r²SCAN, but not in HSE06. Relaxing it in HSE06 in our DFT code led to another structure, with a move of 0.8 Å. All values here, HSE06's included, are at r²SCAN's structure."], "O": "atom 94", "is": "a hydroxyl's O", "neighbours_(and_how_many_O_each_metal_has)": "Zn at 1.97 Å (4 O), In at 2.14 Å (5 O); H at 0.970 Å", "from_the_defect_Å": 0.97, "in_the_perfect_film": "Zn at 1.97 Å (4 O), Zn at 2.08 Å (4 O), In at 2.11 Å (5 O)", "moved_from_there_Å": 0.55, "initial-state_shift_in_r²SCAN_eV": 0.56, "of_which_the_change_from_the_perfect_film_eV": 1.0, "absorption_in_the_perfect_film": {"cross-section_in_Mb_at_every_0.5_eV_from_528_eV": {"r²SCAN, whole hole": "0.00 0.00 0.00 0.01 0.04 0.12 0.22 0.37 0.58 0.91 1.05 0.95 0.87 0.78 0.69 0.59 0.55 0.60 0.58 0.59 0.60 0.55 0.51 0.54 0.54 0.47 0.41 0.42 0.50 0.54 0.49 0.44 0.40 0.36 0.35 0.35 0.34 0.33 0.32 0.33 0.35", "r²SCAN, half a hole": "0.00 0.00 0.00 0.03 0.08 0.17 0.27 0.38 0.60 0.87 0.99 1.05 1.08 0.99 0.82 0.70 0.73 0.72 0.70 0.73 0.72 0.66 0.67 0.70 0.63 0.53 0.49 0.57 0.64 0.62 0.59 0.54 0.47 0.43 0.42 0.40 0.39 0.37 0.36 0.38 0.38", "LAK, whole hole": "0.00 0.00 0.00 0.01 0.06 0.13 0.24 0.40 0.64 0.96 1.05 0.93 0.83 0.76 0.66 0.56 0.54 0.58 0.56 0.55 0.55 0.51 0.48 0.51 0.51 0.43 0.40 0.42 0.50 0.53 0.48 0.43 0.39 0.36 0.35 0.35 0.34 0.33 0.32 0.33 0.34"}, "peaks_in_eV_(and_Mb)": {"r²SCAN, whole hole": "532.9 (1.05), 537.9 (0.60), 539.8 (0.55), 542.4 (0.54)", "r²SCAN, half a hole": "533.8 (1.09), 536.2 (0.73), 537.7 (0.74), 539.4 (0.70), 542.1 (0.65)", "LAK, whole hole": "532.9 (1.06), 536.5 (0.58), 539.7 (0.52), 542.4 (0.53)"}, "edge_eV": {"r²SCAN, whole hole": 531.12, "r²SCAN, half a hole": 530.93, "LAK, whole hole": 531.05}, "mean_energy_eV": {"r²SCAN, whole hole": 538.18, "r²SCAN, half a hole": 538.28, "LAK, whole hole": 538.11}}, "absorption_with_the_defect": {"cross-section_in_Mb_at_every_0.5_eV_from_528_eV": {"r²SCAN, whole hole": "0.00 0.00 0.00 0.00 0.00 0.00 0.00 0.00 0.02 0.08 0.20 0.37 0.62 0.95 1.12 1.20 1.17 0.98 0.79 0.78 0.84 0.83 0.81 0.76 0.68 0.63 0.57 0.55 0.54 0.51 0.47 0.43 0.39 0.34 0.31 0.31 0.31 0.30 0.30 0.32 0.35", "r²SCAN, half a hole": "0.00 0.00 0.00 0.00 0.00 0.00 0.00 0.01 0.04 0.11 0.18 0.27 0.44 0.60 0.70 0.82 0.93 0.93 0.85 0.88 0.98 1.04 1.06 0.99 0.92 0.86 0.84 0.77 0.74 0.71 0.65 0.57 0.50 0.43 0.39 0.38 0.36 0.33 0.33 0.35 0.35", "LAK, whole hole": "0.00 0.00 0.00 0.00 0.00 0.00 0.00 0.00 0.03 0.08 0.20 0.38 0.63 0.97 1.19 1.24 1.17 0.98 0.79 0.76 0.81 0.80 0.76 0.71 0.66 0.63 0.57 0.53 0.51 0.49 0.47 0.43 0.38 0.34 0.30 0.29 0.30 0.30 0.30 0.32 0.34"}, "peaks_in_eV_(and_Mb)": {"r²SCAN, whole hole": "535.7 (1.21), 538.1 (0.84)", "r²SCAN, half a hole": "536.2 (0.95), 538.9 (1.07)", "LAK, whole hole": "535.5 (1.24), 538.2 (0.82)"}, "edge_eV": {"r²SCAN, whole hole": 533.17, "r²SCAN, half a hole": 533.4, "LAK, whole hole": 533.15}, "mean_energy_eV": {"r²SCAN, whole hole": 539.03, "r²SCAN, half a hole": 539.72, "LAK, whole hole": 538.98}}, "change_from_the_perfect_film_eV": {"edge": {"r²SCAN, whole hole": 2.04, "r²SCAN, half a hole": 2.48, "LAK, whole hole": 2.1}, "mean energy": {"r²SCAN, whole hole": 0.85, "r²SCAN, half a hole": 1.44, "LAK, whole hole": 0.87}}, "run_times": ["r²SCAN ground state, with core levels and field gradients, in VASP, 2 runs (154 to 155 atoms): 355 to 477 s each on 16 vCPUs (AMD EPYC, Intel Xeon).", "r²SCAN single point with a core hole, and its absorption at that density, in VASP, 2 runs (154 to 155 atoms): 1,825 to 2,256 s each on 16 vCPUs (AMD EPYC).", "r²SCAN single point with half a core hole, and its absorption at that density, in VASP, 2 runs (154 to 155 atoms): 1,678 to 2,089 s each on 16 vCPUs (AMD EPYC, Intel Xeon).", "LAK single point with a core hole, and its absorption at that density, in VASP, 2 runs (154 to 155 atoms): 1,280 to 1,934 s each on 16 vCPUs (AMD EPYC, Intel Xeon).", "LAK ground state, with core levels and field gradients, in VASP, 2 runs (154 to 155 atoms): 636 to 708 s each on 16 vCPUs (Intel Xeon)."]}